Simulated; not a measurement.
{"formula": "NaEuCr2O8", "space_group": "I-4m2", "property": "band gap", "method": {"name": "HSE06, without phonons or spin–orbit coupling", "program": "dft", "known_error": "We have no test on trivalent europium, whose empty 4f level may set the gap, and in our tests on three chalcogenides of divalent europium, whose gaps start from 4f levels, HSE06 was 1 to 1.5 eV narrower than the measured gap."}, "notes": ["Whether the gap is direct is judged in the zone of the magnetic cell, which is twice as large as the crystal's primitive cell and folds its bands.", "HSE06 with spin–orbit coupling isn't set up here for magnets.", "Spin–orbit coupling, which is left out, splits a partly filled f shell, and may change this gap markedly.", "The remaining notes are on the crystal's structure and ground state.", "r²SCAN puts Eu's filled 4f levels too high, which narrows the gap of a compound of divalent Eu or closes it, and its volume can be 5% too small. It also binds trivalent Eu too weakly, by about 0.6 eV for each Eu atom beyond its usual error, in our test against measurement.", "r²SCAN can choose the wrong magnetic order, or give one to a crystal that really has none."], "caution": "The crystal's structure or ground state is in some doubt; see the notes after the results.", "values": {"band_gap_eV": 3.13, "gap_type": "indirect", "least_direct_gap_eV": 3.17, "band_gap_with_spin_orbit_eV": null}, "structure": {"cell": {"a": 7.232, "c": 6.256}, "sites": [["Na", "2a", 0, 0, 0], ["Eu", "2c", 0, 0.5, 0.25], ["Cr", "2b", 0, 0, 0.5], ["Cr", "2d", 0, 0.5, 0.75], ["O", "8i", 0.183, 0, 0.6543], ["O", "8i", 0.3232, 0, 0.0859]], "relaxed_in": "r²SCAN", "starting_structure": "a guess, made by putting other elements into another crystal's structure, and relaxing or resizing it with learned potentials"}, "ground_state": {"method": "r²SCAN", "program": "dft", "energy_above_hull_meV_per_atom": 0, "band_gap_eV": 0.65, "magnetic_order": "antiferromagnetic", "kind_of_order_is_decided_in_this_method": false}, "notes_on_the_results": {"notes": ["The remaining notes are on the crystal's structure and ground state.", "Its Eu has a moment of about 6 μB, which marks it as trivalent, or nearly so. The real trivalent ion has no moment in its ground state, since its orbital moment, which is left out here, cancels its spin. r²SCAN also puts its one empty majority-spin 4f level at or just above the Fermi level, which closes any real gap or makes it far too narrow.", "The magnetic order is undecided, since the states that were compared may fill their orbitals differently.", "A distortion to a lower symmetry shifts atoms by up to 0.05 Å, which is averaged out in the structure that is given."]}, "run_times": {"this_property": ["HSE06 single point with band energies (24 atoms, 24 k-points, bands at 6 k-points, spin-polarised): 2.1 min on 16 vCPUs (AMD EPYC)."]}}